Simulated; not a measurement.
{"formula": "AgBi3O6", "space_group": "P2/m", "property": "quasiparticle band gap", "method": {"name": "G₀W₀ from r²SCAN with the DFT code's correction for the incomplete basis, without phonons or spin–orbit coupling, but for the values that name the coupling", "program": "The DFT code, with the basis correction from", "known_error": "In our tests on 29 compounds of Ag, G₀W₀ from r²SCAN with the basis correction and the self-energy's diagonal alone missed 16 measured band gaps by 0.2 eV on average (by 7% in the median) and by 0.4 at worst, and was too wide in 4 and too narrow in 12. It lay from 0.27 eV below to 0.70 eV above the 13 measured optical gaps, which excitons can lower, and differed from them by 9% in the median. Spin–orbit coupling was included in those tests. In our tests on nine simple compounds of Tl, Pb or Bi, with an extrapolated basis, G₀W₀ from r²SCAN was 0.3 eV too wide on average with spin–orbit coupling."}, "notes": ["For the gap with spin–orbit coupling, each band edge is moved as the coupling moves it in r²SCAN.", "Coordinates of k are in the reciprocal axes of the conventional cell."], "values": {"band_gap_eV": 1.47, "gap_type": "indirect", "valence_top_at": "zone-boundary point k = (0.5, 0, −0.5)", "conduction_bottom_at": "zone-boundary point k = (0.5, 0.5, 0)", "least_direct_gap_eV": 1.58, "least_direct_gap_at": "zone-boundary point k = (0.5, 0.5, 0)", "numerical_error_eV": 0.25, "quasiparticle_weight_at_valence_top": 0.72, "quasiparticle_weight_at_conduction_bottom": 0.73, "gap_between_the_same_states_in_r²SCAN_eV": 0.79, "gap_between_the_same_states_with_bare_exchange_eV": 6.7, "band_gap_with_spin_orbit_eV": 1.47, "least_direct_gap_with_spin_orbit_eV": 1.56}, "structure": {"cell": {"a": 3.955, "b": 5.677, "c": 6.953, "beta": 101.26}, "sites": [["Ag", "1a", 0, 0, 0], ["Bi", "1c", 0, 0, 0.5], ["Bi", "2n", 0.3827, 0.5, 0.2371], ["O", "2l", 0.5, 0.2672, 0.5], ["O", "4o", 0.0799, 0.243, 0.8051]], "relaxed_in": "r²SCAN", "starting_structure": "a calculated one, made by putting other elements into a structure from the Materials Project or the Crystallography Open Database and relaxing it with the learned potential PET-OMat"}, "ground_state": {"method": "r²SCAN", "program": "dft", "energy_above_hull_meV_per_atom": 49, "band_gap_eV": 0.79, "band_gap_with_spin_orbit_eV": 0.79, "magnetic_order": "none"}, "notes_on_the_results": {"notes": ["On 96 k-points, with the screening and the empty bands cut off at 100 eV, G₀W₀'s gap is an unconverged 1.51 eV between the final edge states. Extrapolating the mesh, from 32 and 96 points, changes that by −0.01 eV. The DFT code's own correction for the incomplete basis, taken from two further runs on that finer mesh, one without it and one with it and with the program's own choice of bands and screening cutoff, changes it by −0.03 eV. The numerical error is about ±0.25 eV, mostly from the basis. The basis's share of that error isn't measured for this crystal, but is taken as 40% of the correction, and at least 0.25 eV.", "The compact d levels of Ag converge very slowly with the basis in GW, so where they form a band edge, the gap rests on the DFT code's correction for that basis, and may be off by a few tenths of an eV.", "Spin–orbit coupling changes r²SCAN's gap by under 0.02 eV.", "With the coupling, r²SCAN's least direct gap is 0.86 eV. Its bands are taken not to be inverted, since the states on the gap's two sides don't exchange their weights on the elements.", "As is usual, this G₀W₀ takes only the self-energy's diagonal, and linearises the quasiparticle equation. The weights Z are from the runs without the basis correction.", "The DFT code gives the quasiparticle levels and their correction for the basis, and our own scripts extrapolate them in k-points and interpolate them onto a denser mesh of k-points.", "The remaining notes are on the crystal's structure and ground state.", "The crystal's relaxation began in space group P-1 with 10 atoms in the primitive cell, and ended within 0.03 Å of the higher symmetry of space group P2/m.", "Another structure of this formula, one from Alexandria in space group P2_1/c, lies 11 meV per atom below the crystal."]}, "run_times": {"this_property": ["G₀W₀@r²SCAN quasiparticle energies with their ground state (10 atoms, 32 k-points, 398 bands, 100 eV screening cutoff): 20 s on 4 vCPUs (AMD EPYC).", "G₀W₀@r²SCAN quasiparticle energies with their ground state (10 atoms, 96 k-points, 398 bands, 100 eV screening cutoff): 42 s on 16 vCPUs (Intel Xeon).", "r²SCAN single point with band energies, 3 runs (10 atoms): from 8 s (144 k-points, bands at 36 k-points) to 11 s (108 k-points, bands at 9 k-points) on 4 vCPUs, summing to 30 s.", "G₀W₀@r²SCAN quasiparticle energies without the basis correction, with their ground state (10 atoms, 96 k-points, 398 bands, 100 eV screening cutoff): 5.4 min on 4 vCPUs (Intel Xeon).", "G₀W₀@r²SCAN quasiparticle energies with the basis correction, with their ground state (10 atoms, 96 k-points, 260 bands, 100 eV screening cutoff): 4.5 min on 4 vCPUs (Intel Xeon).", "r²SCAN+SOC single point with band energies, 2 runs (10 atoms, 108 k-points): 10 s (bands at 9 k-points) and 16 s (with a search for the band edges over many further k-points) on 16 vCPUs (Intel Xeon).", "Together these used 61 vCPU-minutes."]}}